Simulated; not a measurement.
{"formula": "Rb4CaCd3Cl12", "space_group": "Im-3m", "property": "relaxed structure and formation energy", "method": {"name": "r²SCAN+rVV10", "program": "dft"}, "notes": ["A learned potential took the relaxation's first steps, and DFT finished it. No distortion of lower symmetry was looked for, except any that an order of spins or orbitals brings, so the crystal may be unstable against one.", "The hull is built from a list of measured and predicted phases of these elements, in the same method. Most of those were relaxed by a learned potential and then loosely by DFT, which in a few left the potential's cell as it was.", "A label such as Cl1 counts that element's sites, in the structure's order.", "The formation energy is relative to bcc Rb, fcc Ca, hcp Cd and Cl₂ molecules.", "Our list of phases has no other structure of this formula, so none was compared.", "The gap of a halide in r²SCAN+rVV10 is typically 25 to 35% too narrow, by our tests."], "caution": "Some of these results are doubtful; see the notes after them.", "structure": {"cell": {"a": 10.427}, "sites": [["Rb", "8c", 0.25, 0.25, 0.25], ["Ca", "2a", 0, 0, 0], ["Cd", "6b", 0, 0.5, 0.5], ["Cl", "12d", 0.25, 0, 0.5], ["Cl", "12e", 0.2541, 0, 0]], "relaxed_in": "r²SCAN+rVV10", "before_relaxation": {"source": "a calculated one from the Alexandria database", "space_group": "Im-3m", "cell": {"a": 10.627}, "sites": [["Rb", "8c", 0.25, 0.25, 0.25], ["Ca", "2a", 0, 0, 0], ["Cd", "6b", 0, 0.5, 0.5], ["Cl", "12d", 0.25, 0, 0.5], ["Cl", "12e", 0.2539, 0, 0]]}}, "values": {"formation_energy_eV_per_atom": -2.009, "energy_above_hull_meV_per_atom": 24, "cohesive_energy_eV_per_atom": 3.27, "band_gap_eV": 3.48, "density_g_per_cm3": 3.35, "volume_Å3_per_atom": 28.34, "magnetic_order": "none", "dimensions_of_bonding": 3, "is_polar": false, "nearest_neighbours_Å": {"Cd–Cl": 2.56, "Ca–Cl": 2.65, "Rb–Cl": 3.69}, "neighbours": {"Rb": "12 Cl at 3.69 Å [RbCl₁₂ cuboctahedron]", "Ca": "6 Cl at 2.65 Å [CaCl₆ octahedron]", "Cd": "6 Cl (2 at 2.56 and 4 at 2.61 Å) [CdCl₆ octahedron]", "Cl1": "2 Cd at 2.61 Å (180° apart) and 4 Rb at 3.69 Å", "Cl2": "1 Cd at 2.56 Å, 1 Ca at 2.65 Å and 4 Rb at 3.69 Å"}, "lowest_mixture_of_other_formulas": [{"formula": "RbCdCl3", "space_group": "Pnma", "share_of_atoms": 0.75, "formation_energy_eV_per_atom": -1.829, "structure_is_from": "the Materials Project"}, {"formula": "RbCaCl3", "space_group": "Pnma", "share_of_atoms": 0.25, "formation_energy_eV_per_atom": -2.646, "structure_is_from": "Alexandria"}], "energy_above_that_mixture_meV_per_atom": 24}, "notes_on_the_results": {"notes": ["Through its 6 Cl, Ca shares corners with 6 Cd. Through its 6 Cl, Cd shares corners with 2 Ca and 4 Cd (Cd–Cl–Cd 180°). That count leaves out Rb.", "No moments survive from a start with parallel spins.", "Whether the band gap is direct is left open, since the calculated cell is nearly 4 copies of a smaller one, whose bands it folds together."], "on_the_method": {"known_error": "On compounds with a large volume per atom in our tests, it missed measured formation enthalpies by 0.06 eV per atom and volumes by 1.7% on average. Its competing phases and elements may have used any of our builds. Put on one zero, their energies agreed within 0.13 meV per atom in nine of ten, but about one magnetic run in fifty ended in another state."}}, "run_times": {"relaxation_and_ground_state": ["The learned potential PET-MAD, first guess at the structure, which DFT may not use (20 atoms): 13 s on 4 vCPUs (AMD EPYC).", "r²SCAN+rVV10 single point (20 atoms, 3×3×3 k-mesh, spin-polarised): 21 s on 4 vCPUs (Intel Xeon).", "r²SCAN+rVV10 relaxation, 2 runs (20 atoms): 5 s (3×3×3 k-mesh, 6 steps) and 11 s (4×4×4 k-mesh, 2 steps) on 16 vCPUs.", "r²SCAN+rVV10 single point with band energies (20 atoms, 3×3×3 k-mesh, bands at 22 k-points): 19 s on 16 vCPUs (Intel Xeon).", "r²SCAN+rVV10 single point with band energies (20 atoms, 3×3×3 k-mesh, bands at 2 k-points): 25 s on 4 vCPUs (Intel Xeon).", "Together these used 13 vCPU-minutes."]}}